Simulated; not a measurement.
{"material": "amorphous Mg₀.₈Zn₀.₂O₀.₇₃N₀.₁₈ on GaN", "family": "amorphous insulators on GaN and silicon carbide", "design": {"channel": "GaN", "host": "Mg", "guest": "Zn", "share": 0.2, "nitrogen": 0.2}, "what": "one periodic stack of amorphous Mg₀.₈Zn₀.₂O₀.₇₃N₀.₁₈ and GaN(0001), with two interfaces", "formula": "Ga120Mg63Zn16H18N136O64", "method": "Quenched from the melt with the learned potential PET-MAD, and partly relaxed in r²SCAN with the channel's inner planes held. The barriers use this stack's line-up, HSE06 edges for the channel, and dielectric-dependent PBE0 edges for the vibrating glass. The channel is two mirrored halves, whose backs are capped with hydrogen and face each other across a gap.", "check_against_measurements": {"summary": "Barriers for holes were compared with 18 photoemission values from three groups, mostly of simple oxides on GaN. A change of insulator within one group's values was 0.63 eV off, against 1.03 eV for predicting no change, but among the metal oxides alone it was hardly better than predicting no change. Barriers for electrons failed the same check (1.6 eV off, no better than no change), and oxynitrides, the interface's own dipole and the other properties are unchecked.", "properties": {"barrier for holes": {"bar": "missed, with an error in a change of 0.63 eV, where 0.5 was allowed and predicting no change gives 1.03", "least_change_taken_as_resolved": "0.65 eV"}}, "failed": {"barrier for electrons": "an error in a change of 1.63 eV, against a bar of 0.50 and 1.60 for predicting no change"}}, "caveats": ["The hybrid's gaps of these glasses can miss those of real films by about 2 eV either way. Silica's is 9.9 eV against a measured 8.9 (Afanas'ev and Stesmans, 2000), and MgO's barriers on GaN are 2.3 eV for holes and 0.1 for electrons, against a measured 1.2 and 2.8 (Supardan and colleagues, 2019)."], "why_null": "On GaN, this method put the conduction edge about 3 eV too low for MgO, and 1.5 eV too high for an oxide of Al and Ti, so it gives no barrier for electrons for insulators like those.", "caution": "Some of these results are doubtful; see the notes after them.", "against_photoemission": "This very pair wasn't compared. In the check's MgO on GaN, the insulator's conduction edge over the channel's valence edge is 2.91 eV below one group's measured value, and the barrier for holes is 1.12 eV above one group's measured value. Nitrogen moves the valence edge, and this design may miss by another amount.", "quench_ps": 13.8, "barriers_ev": {"electrons": null, "holes": 0.009}, "r2scan_gap_at_one_k_point_ev": 1.333, "largest_force_left_ev_angstrom": 0.032, "structure_from_learned_potential": {"lattice_angstrom": [[9.567, 5.524, 0.0], [-9.567, 5.524, 0.0], [0.0, 0.0, 49.112]], "sites_fractional": [["Ga", 0.0015, 0.5029, 0.5733], ["Ga", 0.1597, 0.8336, 0.5714], ["Ga", 0.995, 0.0011, 0.5744], ["Ga", 0.1682, 0.3333, 0.5705], ["Ga", 0.3321, 0.6678, 0.573], ["Ga", 0.3305, 0.1644, 0.5701], ["Ga", 0.499, 0.4965, 0.5712], ["Ga", 0.6624, 0.8264, 0.5694], ["Ga", 0.4981, 0.9985, 0.5695], ["Ga", 0.6721, 0.3338, 0.5703], ["Ga", 0.8291, 0.6662, 0.5741], ["Ga", 0.8333, 0.1649, 0.5628], ["N", 0.1661, 0.6671, 0.5593], ["N", 0.3304, 0.9975, 0.5578], ["N", 0.1631, 0.1645, 0.5582], ["N", 0.3335, 0.5025, 0.5586], ["N", 0.4963, 0.8308, 0.5579], ["N", 0.5016, 0.3303, 0.5582], ["N", 0.6638, 0.6613, 0.5575], ["N", 0.8301, 0.9966, 0.5575], ["N", 0.6659, 0.1648, 0.557], ["N", 0.8372, 0.5019, 0.5587], ["N", 0.9945, 0.835, 0.5588], ["N", 0.0, 0.3354, 0.5587], ["Ga", 0.167, 0.6671, 0.5191], ["Ga", 0.332, 0.9993, 0.5182], ["Ga", 0.1655, 0.1654, 0.5186], ["Ga", 0.3344, 0.5013, 0.5187], ["Ga", 0.499, 0.8322, 0.5183], ["Ga", 0.5, 0.3333, 0.5184], ["Ga", 0.667, 0.6651, 0.5183], ["Ga", 0.8337, 0.9973, 0.5174], ["Ga", 0.6647, 0.1667, 0.5169], ["Ga", 0.8346, 0.5016, 0.519], ["Ga", 0.9987, 0.8333, 0.5193], ["Ga", 0.0024, 0.3365, 0.5177], ["N", 0.0, 0.5, 0.5054], ["N", 0.1667, 0.8333, 0.5054], ["N", 0.0, 0.0, 0.5054], ["N", 0.1667, 0.3333, 0.5054], ["N", 0.3333, 0.6667, 0.5054], ["N", 0.3333, 0.1667, 0.5054], ["N", 0.5, 0.5, 0.5054], ["N", 0.6667, 0.8333, 0.5054], ["N", 0.5, 0.0, 0.5054], ["N", 0.6667, 0.3333, 0.5054], ["N", 0.8333, 0.6667, 0.5054], ["N", 0.8333, 0.1667, 0.5054], ["Ga", 0.0, 0.5, 0.4655], ["Ga", 0.1667, 0.8333, 0.4655], ["Ga", 0.0, 0.0, 0.4655], ["Ga", 0.1667, 0.3333, 0.4655], ["Ga", 0.3333, 0.6667, 0.4655], ["Ga", 0.3333, 0.1667, 0.4655], ["Ga", 0.5, 0.5, 0.4655], ["Ga", 0.6667, 0.8333, 0.4655], ["Ga", 0.5, 0.0, 0.4655], ["Ga", 0.6667, 0.3333, 0.4655], ["Ga", 0.8333, 0.6667, 0.4655], ["Ga", 0.8333, 0.1667, 0.4655], ["N", 0.1667, 0.6667, 0.4525], ["N", 0.3333, 1.0, 0.4525], ["N", 0.1667, 0.1667, 0.4525], ["N", 0.3333, 0.5, 0.4525], ["N", 0.5, 0.8333, 0.4525], ["N", 0.5, 0.3333, 0.4525], ["N", 0.6667, 0.6667, 0.4525], ["N", 0.8333, 1.0, 0.4525], ["N", 0.6667, 0.1667, 0.4525], ["N", 0.8333, 0.5, 0.4525], ["N", 0.0, 0.8333, 0.4525], ["N", 1.0, 0.3333, 0.4525], ["Ga", 0.1667, 0.6667, 0.4126], ["Ga", 0.3333, 1.0, 0.4126], ["Ga", 0.1667, 0.1667, 0.4126], ["Ga", 0.3333, 0.5, 0.4126], ["Ga", 0.5, 0.8333, 0.4126], ["Ga", 0.5, 0.3333, 0.4126], ["Ga", 0.6667, 0.6667, 0.4126], ["Ga", 0.8333, 1.0, 0.4126], ["Ga", 0.6667, 0.1667, 0.4126], ["Ga", 0.8333, 0.5, 0.4126], ["Ga", 0.0, 0.8333, 0.4126], ["Ga", 1.0, 0.3333, 0.4126], ["N", 0.0, 0.5, 0.3996], ["N", 0.1667, 0.8333, 0.3996], ["N", 0.0, 0.0, 0.3996], ["N", 0.1667, 0.3333, 0.3996], ["N", 0.3333, 0.6667, 0.3996], ["N", 0.3333, 0.1667, 0.3996], ["N", 0.5, 0.5, 0.3996], ["N", 0.6667, 0.8333, 0.3996], ["N", 0.5, 0.0, 0.3996], ["N", 0.6667, 0.3333, 0.3996], ["N", 0.8333, 0.6667, 0.3996], ["N", 0.8333, 0.1667, 0.3996], ["Ga", 0.0, 0.5, 0.3598], ["Ga", 0.1667, 0.8333, 0.3598], ["Ga", 0.0, 0.0, 0.3598], ["Ga", 0.1667, 0.3333, 0.3598], ["Ga", 0.3333, 0.6667, 0.3598], ["Ga", 0.3333, 0.1667, 0.3598], ["Ga", 0.5, 0.5, 0.3598], ["Ga", 0.6667, 0.8333, 0.3598], ["Ga", 0.5, 0.0, 0.3598], ["Ga", 0.6667, 0.3333, 0.3598], ["Ga", 0.8333, 0.6667, 0.3598], ["Ga", 0.8333, 0.1667, 0.3598], ["N", 0.1667, 0.6667, 0.3467], ["N", 0.3333, 1.0, 0.3467], ["N", 0.1667, 0.1667, 0.3467], ["N", 0.3333, 0.5, 0.3467], ["N", 0.5, 0.8333, 0.3467], ["N", 0.5, 0.3333, 0.3467], ["N", 0.6667, 0.6667, 0.3467], ["N", 0.8333, 1.0, 0.3467], ["N", 0.6667, 0.1667, 0.3467], ["N", 0.8333, 0.5, 0.3467], ["N", 0.0, 0.8333, 0.3467], ["N", 1.0, 0.3333, 0.3467], ["H", 0.3333, 1.0, 0.326], ["H", 0.1667, 0.1667, 0.326], ["H", 0.3333, 0.5, 0.326], ["H", 0.5, 0.8333, 0.326], ["H", 0.6667, 0.6667, 0.326], ["H", 0.6667, 0.1667, 0.326], ["H", 0.8333, 0.5, 0.326], ["H", 0.0, 0.8333, 0.326], ["H", 1.0, 0.3333, 0.326], ["Ga", 0.0042, 0.5063, 0.9995], ["Ga", 0.1689, 0.8335, 0.9999], ["Ga", 0.0026, 0.0082, 0.0002], ["Ga", 0.1703, 0.3414, 0.0013], ["Ga", 0.3411, 0.6723, 0.9967], ["Ga", 0.3314, 0.1644, 0.9997], ["Ga", 0.5021, 0.5053, 0.0019], ["Ga", 0.6718, 0.839, 0.999], ["Ga", 0.5046, 0.0029, 0.0], ["Ga", 0.6638, 0.3343, 0.9999], ["Ga", 0.8378, 0.6721, 0.0003], ["Ga", 0.8359, 0.1729, 0.002], ["N", 0.1715, 0.6697, 0.0126], ["N", 0.3353, 0.0006, 0.0126], ["N", 0.1698, 0.1719, 0.0131], ["N", 0.3367, 0.5065, 0.0137], ["N", 0.5055, 0.8375, 0.0126], ["N", 0.4976, 0.3332, 0.0129], ["N", 0.6716, 0.6726, 0.0131], ["N", 0.8355, 0.0043, 0.0134], ["N", 0.6671, 0.171, 0.0135], ["N", 0.8335, 0.5018, 0.0122], ["N", 0.0043, 0.8396, 0.0126], ["N", 0.0026, 0.3401, 0.0137], ["Ga", 0.1681, 0.6669, 0.0523], ["Ga", 0.3337, 0.9999, 0.0527], ["Ga", 0.1673, 0.1674, 0.0529], ["Ga", 0.3337, 0.5016, 0.053], ["Ga", 0.5003, 0.8331, 0.0523], ["Ga", 0.4996, 0.333, 0.0529], ["Ga", 0.6676, 0.6681, 0.0529], ["Ga", 0.8332, 0.9998, 0.053], ["Ga", 0.6663, 0.167, 0.0531], ["Ga", 0.8336, 0.5, 0.0525], ["Ga", 0.0009, 0.8343, 0.0527], ["Ga", 0.0006, 0.3347, 0.0532], ["N", 0.0, 0.5, 0.0659], ["N", 0.1667, 0.8333, 0.0659], ["N", 0.0, 0.0, 0.0659], ["N", 0.1667, 0.3333, 0.0659], ["N", 0.3333, 0.6667, 0.0659], ["N", 0.3333, 0.1667, 0.0659], ["N", 0.5, 0.5, 0.0659], ["N", 0.6667, 0.8333, 0.0659], ["N", 0.5, 0.0, 0.0659], ["N", 0.6667, 0.3333, 0.0659], ["N", 0.8333, 0.6667, 0.0659], ["N", 0.8333, 0.1667, 0.0659], ["Ga", 0.0, 0.5, 0.1058], ["Ga", 0.1667, 0.8333, 0.1058], ["Ga", 0.0, 0.0, 0.1058], ["Ga", 0.1667, 0.3333, 0.1058], ["Ga", 0.3333, 0.6667, 0.1058], ["Ga", 0.3333, 0.1667, 0.1058], ["Ga", 0.5, 0.5, 0.1058], ["Ga", 0.6667, 0.8333, 0.1058], ["Ga", 0.5, 0.0, 0.1058], ["Ga", 0.6667, 0.3333, 0.1058], ["Ga", 0.8333, 0.6667, 0.1058], ["Ga", 0.8333, 0.1667, 0.1058], ["N", 0.1667, 0.6667, 0.1188], ["N", 0.3333, 1.0, 0.1188], ["N", 0.1667, 0.1667, 0.1188], ["N", 0.3333, 0.5, 0.1188], ["N", 0.5, 0.8333, 0.1188], ["N", 0.5, 0.3333, 0.1188], ["N", 0.6667, 0.6667, 0.1188], ["N", 0.8333, 1.0, 0.1188], ["N", 0.6667, 0.1667, 0.1188], ["N", 0.8333, 0.5, 0.1188], ["N", 0.0, 0.8333, 0.1188], ["N", 1.0, 0.3333, 0.1188], ["Ga", 0.1667, 0.6667, 0.1586], ["Ga", 0.3333, 1.0, 0.1586], ["Ga", 0.1667, 0.1667, 0.1586], ["Ga", 0.3333, 0.5, 0.1586], ["Ga", 0.5, 0.8333, 0.1586], ["Ga", 0.5, 0.3333, 0.1586], ["Ga", 0.6667, 0.6667, 0.1586], ["Ga", 0.8333, 1.0, 0.1586], ["Ga", 0.6667, 0.1667, 0.1586], ["Ga", 0.8333, 0.5, 0.1586], ["Ga", 0.0, 0.8333, 0.1586], ["Ga", 1.0, 0.3333, 0.1586], ["N", 0.0, 0.5, 0.1717], ["N", 0.1667, 0.8333, 0.1717], ["N", 0.0, 0.0, 0.1717], ["N", 0.1667, 0.3333, 0.1717], ["N", 0.3333, 0.6667, 0.1717], ["N", 0.3333, 0.1667, 0.1717], ["N", 0.5, 0.5, 0.1717], ["N", 0.6667, 0.8333, 0.1717], ["N", 0.5, 0.0, 0.1717], ["N", 0.6667, 0.3333, 0.1717], ["N", 0.8333, 0.6667, 0.1717], ["N", 0.8333, 0.1667, 0.1717], ["Ga", 0.0, 0.5, 0.2115], ["Ga", 0.1667, 0.8333, 0.2115], ["Ga", 0.0, 0.0, 0.2115], ["Ga", 0.1667, 0.3333, 0.2115], ["Ga", 0.3333, 0.6667, 0.2115], ["Ga", 0.3333, 0.1667, 0.2115], ["Ga", 0.5, 0.5, 0.2115], ["Ga", 0.6667, 0.8333, 0.2115], ["Ga", 0.5, 0.0, 0.2115], ["Ga", 0.6667, 0.3333, 0.2115], ["Ga", 0.8333, 0.6667, 0.2115], ["Ga", 0.8333, 0.1667, 0.2115], ["N", 0.1667, 0.6667, 0.2246], ["N", 0.3333, 1.0, 0.2246], ["N", 0.1667, 0.1667, 0.2246], ["N", 0.3333, 0.5, 0.2246], ["N", 0.5, 0.8333, 0.2246], ["N", 0.5, 0.3333, 0.2246], ["N", 0.6667, 0.6667, 0.2246], ["N", 0.8333, 1.0, 0.2246], ["N", 0.6667, 0.1667, 0.2246], ["N", 0.8333, 0.5, 0.2246], ["N", 0.0, 0.8333, 0.2246], ["N", 1.0, 0.3333, 0.2246], ["H", 0.3333, 1.0, 0.2453], ["H", 0.1667, 0.1667, 0.2453], ["H", 0.3333, 0.5, 0.2453], ["H", 0.5, 0.8333, 0.2453], ["H", 0.6667, 0.6667, 0.2453], ["H", 0.6667, 0.1667, 0.2453], ["H", 0.8333, 0.5, 0.2453], ["H", 0.0, 0.8333, 0.2453], ["H", 1.0, 0.3333, 0.2453], ["Mg", 0.9868, 0.2198, 0.8435], ["O", 0.8011, 0.6699, 0.7073], ["Mg", 0.4798, 0.0352, 0.8847], ["Mg", 0.9955, 0.3412, 0.9464], ["O", 0.0057, 0.2033, 0.9194], ["O", 0.8149, 0.1901, 0.8212], ["O", 0.3408, 0.3407, 0.9216], ["O", 0.7099, 0.8576, 0.8101], ["Mg", 0.207, 0.52, 0.7457], ["O", 0.3485, 0.892, 0.9123], ["O", 0.3414, 0.6931, 0.7651], ["O", 0.0444, 0.4253, 0.7203], ["O", 0.8599, 0.2887, 0.6576], ["Mg", 0.8318, 0.4912, 0.626], ["Mg", 0.3654, 0.8692, 0.7776], ["O", 0.0928, 0.6243, 0.6726], ["Mg", 0.3416, 0.2623, 0.8855], ["Mg", 0.4024, 0.4578, 0.7901], ["O", 0.9741, 0.8162, 0.8324], ["Mg", 0.483, 0.0021, 0.7159], ["O", 0.2931, 0.8739, 0.6549], ["O", 0.7506, 0.4476, 0.8226], ["Mg", 0.1717, 0.6942, 0.6309], ["Mg", 0.9815, 0.8359, 0.626], ["Mg", 0.6925, 0.1822, 0.7524], ["Zn", 0.5667, 0.8014, 0.6731], ["Mg", 0.3844, 0.4017, 0.7383], ["O", 0.5477, 0.556, 0.7622], ["Mg", 0.2835, 0.7585, 0.6852], ["O", 0.4851, 0.0996, 0.8159], ["N", 0.1782, 0.3805, 0.6621], ["Mg", 0.702, 0.7405, 0.7797], ["N", 0.1934, 0.3391, 0.7627], ["O", 0.5114, 0.5098, 0.9643], ["Mg", 0.2063, 0.6003, 0.8022], ["Mg", 0.3605, 0.7345, 0.8928], ["Zn", 0.3393, 0.986, 0.9467], ["Mg", 0.3416, 0.505, 0.628], ["O", 0.5039, 0.0056, 0.6071], ["O", 0.9849, 0.8352, 0.6674], ["Mg", 0.5692, 0.5787, 0.8887], ["O", 0.6526, 0.8138, 0.6064], ["Mg", 0.928, 0.6471, 0.6808], ["O", 0.6487, 0.3301, 0.9613], ["O", 0.7206, 0.7282, 0.8643], ["O", 0.113, 0.4074, 0.8207], ["N", 0.936, 0.0786, 0.7036], ["O", 0.1556, 0.8406, 0.6092], ["N", 0.7378, 0.4056, 0.7521], ["Mg", 0.702, 0.3083, 0.6757], ["O", 0.3049, 0.0077, 0.7056], ["Mg", 0.1676, 0.1945, 0.944], ["Zn", 0.1328, 0.3635, 0.8919], ["O", 0.0136, 0.0891, 0.8156], ["N", 0.6738, 0.9779, 0.6519], ["Mg", 0.0551, 0.823, 0.7966], ["O", 0.8465, 0.6793, 0.9621], ["N", 0.8619, 0.1598, 0.7625], ["O", 0.3306, 0.2692, 0.8116], ["O", 0.4852, 0.4726, 0.609], ["Mg", 0.529, 0.8526, 0.9415], ["Mg", 0.8592, 0.9006, 0.8394], ["Zn", 0.5135, 0.8476, 0.6245], ["O", 0.9603, 0.3427, 0.8703], ["Mg", 0.2699, 0.3995, 0.8368], ["Mg", 0.3648, 0.4758, 0.6839], ["Mg", 0.984, 0.497, 0.892], ["N", 0.9859, 0.0155, 0.6127], ["N", 0.3559, 0.6806, 0.9587], ["Mg", 0.8076, 0.1932, 0.8924], ["Mg", 0.7792, 0.1168, 0.6848], ["N", 0.5298, 0.6202, 0.6599], ["Zn", 0.9106, 0.4375, 0.7406], ["O", 0.4604, 0.823, 0.7038], ["Mg", 0.7428, 0.5973, 0.7446], ["O", 0.8487, 0.0339, 0.8678], ["Mg", 0.479, 0.3373, 0.948], ["Mg", 0.8805, 0.8687, 0.6969], ["O", 0.3242, 0.1522, 0.9609], ["O", 0.7015, 0.5642, 0.9158], ["O", 0.3332, 0.6735, 0.6123], ["Mg", 0.6635, 0.8907, 0.8849], ["Mg", 0.1594, 0.1695, 0.7856], ["Mg", 0.007, 0.3283, 0.7876], ["O", 0.0246, 0.5094, 0.7767], ["Mg", 0.5718, 0.3023, 0.7282], ["Zn", 0.3432, 0.5087, 0.9466], ["N", 0.6528, 0.2158, 0.8698], ["Zn", 0.2746, 0.0511, 0.7414], ["O", 0.4831, 0.3775, 0.6999], ["Mg", 0.3427, 0.9286, 0.8362], ["O", 0.8284, 0.36, 0.9187], ["Mg", 0.3404, 0.0023, 0.6244], ["Mg", 0.6952, 0.4036, 0.89], ["O", 0.2292, 0.7937, 0.8074], ["Mg", 0.5122, 0.3156, 0.6218], ["O", 0.1739, 0.3408, 0.6079], ["O", 0.4796, 0.0351, 0.7562], ["Mg", 0.4882, 0.714, 0.7372], ["Mg", 0.4015, 0.1929, 0.6813], ["Mg", 0.0446, 0.433, 0.6817], ["Mg", 0.8259, 0.3484, 0.8433], ["Mg", 0.6432, 0.5502, 0.6826], ["Mg", 0.5411, 0.7566, 0.833], ["Mg", 0.412, 0.1607, 0.7866], ["O", 0.0032, 0.5147, 0.961], ["Zn", 0.0344, 0.2406, 0.7363], ["Zn", 0.0115, 0.069, 0.891], ["N", 0.8196, 0.6565, 0.612], ["O", 0.2225, 0.1328, 0.6628], ["Mg", 0.1844, 0.1085, 0.8394], ["Mg", 0.8244, 0.052, 0.7983], ["Mg", 0.1805, 0.9449, 0.6737], ["O", 0.5153, 0.0128, 0.9619], ["Mg", 0.6828, 0.179, 0.9451], ["Zn", 0.8143, 0.9757, 0.6285], ["Mg", 0.5265, 0.2616, 0.8433], ["O", 0.7653, 0.4945, 0.6635], ["Mg", 0.8188, 0.4963, 0.9461], ["O", 0.1917, 0.007, 0.7767], ["O", 0.1643, 0.8293, 0.9611], ["O", 0.8377, 0.183, 0.9647], ["Mg", 0.1744, 0.1757, 0.6258], ["N", 0.1705, 0.2477, 0.8667], ["O", 0.688, 0.0271, 0.9172], ["N", 0.4933, 0.8808, 0.858], ["O", 0.0061, 0.0206, 0.9623], ["O", 0.4031, 0.5768, 0.8198], ["N", 0.0155, 0.904, 0.9073], ["O", 0.407, 0.2459, 0.7512], ["O", 0.8754, 0.5669, 0.875], ["O", 0.6908, 0.8466, 0.9605], ["O", 0.5245, 0.7177, 0.9062], ["O", 0.8605, 0.6968, 0.7775], ["Mg", 0.8205, 0.6261, 0.8413], ["N", 0.6556, 0.1842, 0.7082], ["Mg", 0.1832, 0.6691, 0.9442], ["O", 0.524, 0.3993, 0.8709], ["O", 0.6836, 0.3186, 0.6077], ["Zn", 0.0936, 0.1938, 0.6801], ["Mg", 0.8376, 0.5067, 0.7872], ["Zn", 0.63, 0.0756, 0.8398], ["O", 0.3527, 0.5393, 0.7188], ["Mg", 0.6502, 0.1463, 0.6321], ["O", 0.5269, 0.204, 0.6522], ["Zn", 0.0366, 0.3564, 0.6319], ["Mg", 0.8594, 0.7207, 0.8921], ["Zn", 0.8153, 0.0067, 0.7388], ["O", 0.166, 0.3491, 0.9638], ["Zn", 0.6534, 0.65, 0.627], ["Mg", 0.0101, 0.8571, 0.9479], ["Mg", 0.6715, 0.6669, 0.9469], ["O", 0.0123, 0.5066, 0.6121], ["O", 0.1743, 0.5636, 0.9054], ["Zn", 0.1824, 0.9469, 0.8898], ["N", 0.3179, 0.0651, 0.8646], ["O", 0.6949, 0.8181, 0.7428], ["Mg", 0.8449, 0.0334, 0.9444], ["O", 0.3317, 0.1626, 0.6079]]}, "structure_after_r2scan": {"lattice_angstrom": [[9.567, 5.524, 0.0], [-9.567, 5.524, 0.0], [0.0, 0.0, 49.112]], "sites_fractional": [["Ga", 0.0033, 0.5019, 0.5737], ["Ga", 0.1609, 0.8322, 0.5717], ["Ga", 0.9968, 0.0004, 0.575], ["Ga", 0.1693, 0.332, 0.5707], ["Ga", 0.3336, 0.6661, 0.5734], ["Ga", 0.3319, 0.1637, 0.5707], ["Ga", 0.4999, 0.4947, 0.5715], ["Ga", 0.6634, 0.8248, 0.57], ["Ga", 0.499, 0.9969, 0.5698], ["Ga", 0.6733, 0.3324, 0.5705], ["Ga", 0.8298, 0.6646, 0.5743], ["Ga", 0.8339, 0.1639, 0.5635], ["N", 0.1677, 0.6662, 0.5595], ["N", 0.3315, 0.9967, 0.5581], ["N", 0.1647, 0.1636, 0.5584], ["N", 0.3349, 0.5014, 0.5587], ["N", 0.4975, 0.8295, 0.5581], ["N", 0.5027, 0.3291, 0.5583], ["N", 0.6644, 0.6598, 0.5576], ["N", 0.8312, 0.9956, 0.5578], ["N", 0.6664, 0.1634, 0.557], ["N", 0.8385, 0.5005, 0.5588], ["N", 0.996, 0.834, 0.559], ["N", 0.0011, 0.3343, 0.5588], ["Ga", 0.1673, 0.667, 0.5193], ["Ga", 0.3321, 0.9992, 0.5185], ["Ga", 0.1658, 0.1653, 0.5188], ["Ga", 0.3346, 0.5014, 0.5189], ["Ga", 0.499, 0.8319, 0.5185], ["Ga", 0.5002, 0.3331, 0.5186], ["Ga", 0.6669, 0.6648, 0.5186], ["Ga", 0.8338, 0.9971, 0.5178], ["Ga", 0.6649, 0.1665, 0.5172], ["Ga", 0.8349, 0.5016, 0.5192], ["Ga", 0.9988, 0.8333, 0.5195], ["Ga", 0.0024, 0.3364, 0.518], ["N", 0.0, 0.5, 0.5054], ["N", 0.1667, 0.8333, 0.5054], ["N", 0.0, 0.0, 0.5054], ["N", 0.1667, 0.3333, 0.5054], ["N", 0.3333, 0.6667, 0.5054], ["N", 0.3333, 0.1667, 0.5054], ["N", 0.5, 0.5, 0.5054], ["N", 0.6667, 0.8333, 0.5054], ["N", 0.5, 0.0, 0.5054], ["N", 0.6667, 0.3333, 0.5054], ["N", 0.8333, 0.6667, 0.5054], ["N", 0.8333, 0.1667, 0.5054], ["Ga", 0.0, 0.5, 0.4655], ["Ga", 0.1667, 0.8333, 0.4655], ["Ga", 0.0, 0.0, 0.4655], ["Ga", 0.1667, 0.3333, 0.4655], ["Ga", 0.3333, 0.6667, 0.4655], ["Ga", 0.3333, 0.1667, 0.4655], ["Ga", 0.5, 0.5, 0.4655], ["Ga", 0.6667, 0.8333, 0.4655], ["Ga", 0.5, 0.0, 0.4655], ["Ga", 0.6667, 0.3333, 0.4655], ["Ga", 0.8333, 0.6667, 0.4655], ["Ga", 0.8333, 0.1667, 0.4655], ["N", 0.1667, 0.6667, 0.4525], ["N", 0.3333, 1.0, 0.4525], ["N", 0.1667, 0.1667, 0.4525], ["N", 0.3333, 0.5, 0.4525], ["N", 0.5, 0.8333, 0.4525], ["N", 0.5, 0.3333, 0.4525], ["N", 0.6667, 0.6667, 0.4525], ["N", 0.8333, 1.0, 0.4525], ["N", 0.6667, 0.1667, 0.4525], ["N", 0.8333, 0.5, 0.4525], ["N", 0.0, 0.8333, 0.4525], ["N", 1.0, 0.3333, 0.4525], ["Ga", 0.1667, 0.6667, 0.4126], ["Ga", 0.3333, 1.0, 0.4126], ["Ga", 0.1667, 0.1667, 0.4126], ["Ga", 0.3333, 0.5, 0.4126], ["Ga", 0.5, 0.8333, 0.4126], ["Ga", 0.5, 0.3333, 0.4126], ["Ga", 0.6667, 0.6667, 0.4126], ["Ga", 0.8333, 1.0, 0.4126], ["Ga", 0.6667, 0.1667, 0.4126], ["Ga", 0.8333, 0.5, 0.4126], ["Ga", 0.0, 0.8333, 0.4126], ["Ga", 1.0, 0.3333, 0.4126], ["N", 0.0, 0.5, 0.3996], ["N", 0.1667, 0.8333, 0.3996], ["N", 0.0, 0.0, 0.3996], ["N", 0.1667, 0.3333, 0.3996], ["N", 0.3333, 0.6667, 0.3996], ["N", 0.3333, 0.1667, 0.3996], ["N", 0.5, 0.5, 0.3996], ["N", 0.6667, 0.8333, 0.3996], ["N", 0.5, 0.0, 0.3996], ["N", 0.6667, 0.3333, 0.3996], ["N", 0.8333, 0.6667, 0.3996], ["N", 0.8333, 0.1667, 0.3996], ["Ga", 0.0, 0.5, 0.3598], ["Ga", 0.1667, 0.8333, 0.3598], ["Ga", 0.0, 0.0, 0.3598], ["Ga", 0.1667, 0.3333, 0.3598], ["Ga", 0.3333, 0.6667, 0.3598], ["Ga", 0.3333, 0.1667, 0.3598], ["Ga", 0.5, 0.5, 0.3598], ["Ga", 0.6667, 0.8333, 0.3598], ["Ga", 0.5, 0.0, 0.3598], ["Ga", 0.6667, 0.3333, 0.3598], ["Ga", 0.8333, 0.6667, 0.3598], ["Ga", 0.8333, 0.1667, 0.3598], ["N", 0.1667, 0.6667, 0.3467], ["N", 0.3333, 1.0, 0.3467], ["N", 0.1667, 0.1667, 0.3467], ["N", 0.3333, 0.5, 0.3467], ["N", 0.5, 0.8333, 0.3467], ["N", 0.5, 0.3333, 0.3467], ["N", 0.6667, 0.6667, 0.3467], ["N", 0.8333, 1.0, 0.3467], ["N", 0.6667, 0.1667, 0.3467], ["N", 0.8333, 0.5, 0.3467], ["N", 0.0, 0.8333, 0.3467], ["N", 1.0, 0.3333, 0.3467], ["H", 0.3333, 1.0, 0.326], ["H", 0.1667, 0.1667, 0.326], ["H", 0.3333, 0.5, 0.326], ["H", 0.5, 0.8333, 0.326], ["H", 0.6667, 0.6667, 0.326], ["H", 0.6667, 0.1667, 0.326], ["H", 0.8333, 0.5, 0.326], ["H", 0.0, 0.8333, 0.326], ["H", 1.0, 0.3333, 0.326], ["Ga", 0.0017, 0.505, 0.9989], ["Ga", 0.1661, 0.8316, 0.0001], ["Ga", 0.0005, 0.006, 0.0002], ["Ga", 0.1677, 0.3395, 0.0012], ["Ga", 0.3382, 0.6696, 0.9973], ["Ga", 0.3303, 0.1632, 0.9995], ["Ga", 0.4993, 0.5028, 0.0017], ["Ga", 0.6694, 0.8369, 0.999], ["Ga", 0.5032, 0.0019, 0.0003], ["Ga", 0.6621, 0.3326, 0.9997], ["Ga", 0.8331, 0.669, 0.9997], ["Ga", 0.834, 0.1712, 0.0018], ["N", 0.1683, 0.6678, 0.0127], ["N", 0.3333, 0.9991, 0.0126], ["N", 0.1683, 0.1702, 0.013], ["N", 0.3343, 0.5036, 0.0138], ["N", 0.5038, 0.8364, 0.0128], ["N", 0.4963, 0.3316, 0.0129], ["N", 0.6686, 0.6704, 0.0131], ["N", 0.8338, 0.003, 0.0133], ["N", 0.6661, 0.1702, 0.0136], ["N", 0.8317, 0.5007, 0.012], ["N", 0.0007, 0.8367, 0.0124], ["N", 0.0006, 0.3391, 0.0135], ["Ga", 0.1674, 0.6665, 0.0523], ["Ga", 0.3334, 0.9998, 0.0526], ["Ga", 0.1672, 0.1673, 0.0527], ["Ga", 0.3333, 0.5012, 0.0529], ["Ga", 0.5003, 0.8331, 0.0523], ["Ga", 0.4994, 0.3328, 0.0527], ["Ga", 0.6673, 0.6678, 0.0527], ["Ga", 0.8329, 0.9997, 0.0529], ["Ga", 0.6662, 0.1671, 0.053], ["Ga", 0.8334, 0.5, 0.0523], ["Ga", 0.0002, 0.8337, 0.0525], ["Ga", 0.0004, 0.3348, 0.053], ["N", 0.0, 0.5, 0.0659], ["N", 0.1667, 0.8333, 0.0659], ["N", 0.0, 0.0, 0.0659], ["N", 0.1667, 0.3333, 0.0659], ["N", 0.3333, 0.6667, 0.0659], ["N", 0.3333, 0.1667, 0.0659], ["N", 0.5, 0.5, 0.0659], ["N", 0.6667, 0.8333, 0.0659], ["N", 0.5, 0.0, 0.0659], ["N", 0.6667, 0.3333, 0.0659], ["N", 0.8333, 0.6667, 0.0659], ["N", 0.8333, 0.1667, 0.0659], ["Ga", 0.0, 0.5, 0.1058], ["Ga", 0.1667, 0.8333, 0.1058], ["Ga", 0.0, 0.0, 0.1058], ["Ga", 0.1667, 0.3333, 0.1058], ["Ga", 0.3333, 0.6667, 0.1058], ["Ga", 0.3333, 0.1667, 0.1058], ["Ga", 0.5, 0.5, 0.1058], ["Ga", 0.6667, 0.8333, 0.1058], ["Ga", 0.5, 0.0, 0.1058], ["Ga", 0.6667, 0.3333, 0.1058], ["Ga", 0.8333, 0.6667, 0.1058], ["Ga", 0.8333, 0.1667, 0.1058], ["N", 0.1667, 0.6667, 0.1188], ["N", 0.3333, 1.0, 0.1188], ["N", 0.1667, 0.1667, 0.1188], ["N", 0.3333, 0.5, 0.1188], ["N", 0.5, 0.8333, 0.1188], ["N", 0.5, 0.3333, 0.1188], ["N", 0.6667, 0.6667, 0.1188], ["N", 0.8333, 1.0, 0.1188], ["N", 0.6667, 0.1667, 0.1188], ["N", 0.8333, 0.5, 0.1188], ["N", 0.0, 0.8333, 0.1188], ["N", 1.0, 0.3333, 0.1188], ["Ga", 0.1667, 0.6667, 0.1586], ["Ga", 0.3333, 1.0, 0.1586], ["Ga", 0.1667, 0.1667, 0.1586], ["Ga", 0.3333, 0.5, 0.1586], ["Ga", 0.5, 0.8333, 0.1586], ["Ga", 0.5, 0.3333, 0.1586], ["Ga", 0.6667, 0.6667, 0.1586], ["Ga", 0.8333, 1.0, 0.1586], ["Ga", 0.6667, 0.1667, 0.1586], ["Ga", 0.8333, 0.5, 0.1586], ["Ga", 0.0, 0.8333, 0.1586], ["Ga", 1.0, 0.3333, 0.1586], ["N", 0.0, 0.5, 0.1717], ["N", 0.1667, 0.8333, 0.1717], ["N", 0.0, 0.0, 0.1717], ["N", 0.1667, 0.3333, 0.1717], ["N", 0.3333, 0.6667, 0.1717], ["N", 0.3333, 0.1667, 0.1717], ["N", 0.5, 0.5, 0.1717], ["N", 0.6667, 0.8333, 0.1717], ["N", 0.5, 0.0, 0.1717], ["N", 0.6667, 0.3333, 0.1717], ["N", 0.8333, 0.6667, 0.1717], ["N", 0.8333, 0.1667, 0.1717], ["Ga", 0.0, 0.5, 0.2115], ["Ga", 0.1667, 0.8333, 0.2115], ["Ga", 0.0, 0.0, 0.2115], ["Ga", 0.1667, 0.3333, 0.2115], ["Ga", 0.3333, 0.6667, 0.2115], ["Ga", 0.3333, 0.1667, 0.2115], ["Ga", 0.5, 0.5, 0.2115], ["Ga", 0.6667, 0.8333, 0.2115], ["Ga", 0.5, 0.0, 0.2115], ["Ga", 0.6667, 0.3333, 0.2115], ["Ga", 0.8333, 0.6667, 0.2115], ["Ga", 0.8333, 0.1667, 0.2115], ["N", 0.1667, 0.6667, 0.2246], ["N", 0.3333, 1.0, 0.2246], ["N", 0.1667, 0.1667, 0.2246], ["N", 0.3333, 0.5, 0.2246], ["N", 0.5, 0.8333, 0.2246], ["N", 0.5, 0.3333, 0.2246], ["N", 0.6667, 0.6667, 0.2246], ["N", 0.8333, 1.0, 0.2246], ["N", 0.6667, 0.1667, 0.2246], ["N", 0.8333, 0.5, 0.2246], ["N", 0.0, 0.8333, 0.2246], ["N", 1.0, 0.3333, 0.2246], ["H", 0.3333, 1.0, 0.2453], ["H", 0.1667, 0.1667, 0.2453], ["H", 0.3333, 0.5, 0.2453], ["H", 0.5, 0.8333, 0.2453], ["H", 0.6667, 0.6667, 0.2453], ["H", 0.6667, 0.1667, 0.2453], ["H", 0.8333, 0.5, 0.2453], ["H", 0.0, 0.8333, 0.2453], ["H", 1.0, 0.3333, 0.2453], ["Mg", 0.9862, 0.2033, 0.8429], ["O", 0.8087, 0.6614, 0.708], ["Mg", 0.4803, 0.0113, 0.8873], ["Mg", 0.9914, 0.3375, 0.9455], ["O", 0.9984, 0.1911, 0.9196], ["O", 0.8036, 0.1582, 0.822], ["O", 0.3341, 0.3333, 0.9212], ["O", 0.7133, 0.8386, 0.8109], ["Mg", 0.2172, 0.5093, 0.7467], ["O", 0.3492, 0.8684, 0.9155], ["O", 0.3588, 0.6844, 0.7676], ["O", 0.059, 0.404, 0.7192], ["O", 0.8685, 0.2825, 0.6575], ["Mg", 0.8347, 0.4884, 0.6259], ["Mg", 0.3807, 0.8598, 0.7817], ["O", 0.1027, 0.6224, 0.6741], ["Mg", 0.3298, 0.2398, 0.8869], ["Mg", 0.4164, 0.4445, 0.7912], ["O", 0.0109, 0.8407, 0.8352], ["Mg", 0.4969, 0.9923, 0.7175], ["O", 0.2975, 0.8708, 0.6545], ["O", 0.8484, 0.4775, 0.8216], ["Mg", 0.1771, 0.6926, 0.6314], ["Mg", 0.9836, 0.833, 0.6262], ["Mg", 0.7037, 0.1733, 0.7536], ["Zn", 0.5705, 0.7936, 0.6734], ["Mg", 0.3964, 0.3875, 0.7391], ["O", 0.5654, 0.5391, 0.7641], ["Mg", 0.2903, 0.7716, 0.6872], ["O", 0.4697, 0.06, 0.8167], ["N", 0.1874, 0.3717, 0.6616], ["Mg", 0.7125, 0.7266, 0.7803], ["N", 0.207, 0.3237, 0.7632], ["O", 0.5044, 0.5033, 0.9643], ["Mg", 0.2182, 0.5814, 0.8028], ["Mg", 0.3588, 0.712, 0.8946], ["Zn", 0.3362, 0.9806, 0.9473], ["Mg", 0.3452, 0.5013, 0.6287], ["O", 0.5056, 0.002, 0.6073], ["O", 0.9878, 0.8264, 0.6674], ["Mg", 0.5527, 0.5532, 0.8891], ["O", 0.6537, 0.8098, 0.6068], ["Mg", 0.9346, 0.6393, 0.6814], ["O", 0.6463, 0.3268, 0.9613], ["O", 0.7015, 0.7228, 0.8664], ["O", 0.119, 0.3832, 0.8203], ["N", 0.941, 0.0666, 0.7035], ["O", 0.1579, 0.8384, 0.6094], ["N", 0.7601, 0.4006, 0.7523], ["Mg", 0.7107, 0.302, 0.6759], ["O", 0.3075, 0.9774, 0.706], ["Mg", 0.163, 0.1901, 0.9443], ["Zn", 0.1287, 0.3456, 0.8911], ["O", 0.0144, 0.074, 0.8147], ["N", 0.6748, 0.9734, 0.6524], ["Mg", 0.0696, 0.8236, 0.7959], ["O", 0.8349, 0.673, 0.9615], ["N", 0.8733, 0.1503, 0.7626], ["O", 0.3416, 0.2495, 0.8129], ["O", 0.4877, 0.4685, 0.6091], ["Mg", 0.5199, 0.8489, 0.9422], ["Mg", 0.8529, 0.8826, 0.8408], ["Zn", 0.5148, 0.8439, 0.6252], ["O", 0.9567, 0.327, 0.8698], ["Mg", 0.2734, 0.3689, 0.8367], ["Mg", 0.3705, 0.4694, 0.6849], ["Mg", 0.9802, 0.4784, 0.8926], ["N", 0.9891, 0.0147, 0.6134], ["N", 0.3509, 0.6757, 0.9597], ["Mg", 0.8034, 0.1757, 0.8916], ["Mg", 0.788, 0.1103, 0.685], ["N", 0.5355, 0.6123, 0.6606], ["Zn", 0.9225, 0.4169, 0.7379], ["O", 0.4656, 0.8122, 0.7044], ["Mg", 0.7585, 0.5875, 0.7454], ["O", 0.843, 0.0189, 0.8687], ["Mg", 0.4784, 0.3356, 0.9468], ["Mg", 0.8843, 0.8584, 0.6973], ["O", 0.3227, 0.1501, 0.9607], ["O", 0.6869, 0.5422, 0.9158], ["O", 0.3359, 0.6703, 0.6126], ["Mg", 0.6594, 0.8699, 0.8861], ["Mg", 0.1694, 0.1552, 0.7864], ["Mg", 0.0277, 0.3152, 0.7857], ["O", 0.0571, 0.4987, 0.7731], ["Mg", 0.59, 0.2988, 0.7288], ["Zn", 0.3368, 0.5044, 0.9466], ["N", 0.6456, 0.1987, 0.8689], ["Zn", 0.2927, 0.0349, 0.7419], ["O", 0.495, 0.3678, 0.7007], ["Mg", 0.3353, 0.8957, 0.8391], ["O", 0.8242, 0.347, 0.9185], ["Mg", 0.3434, 0.0005, 0.6246], ["Mg", 0.6901, 0.3892, 0.888], ["O", 0.2224, 0.7681, 0.8093], ["Mg", 0.5166, 0.3128, 0.6227], ["O", 0.1764, 0.3387, 0.6078], ["O", 0.489, 0.0201, 0.7577], ["Mg", 0.4969, 0.7073, 0.7378], ["Mg", 0.4112, 0.1821, 0.6824], ["Mg", 0.0581, 0.4301, 0.6812], ["Mg", 0.8205, 0.3199, 0.8415], ["Mg", 0.6495, 0.5424, 0.6832], ["Mg", 0.5506, 0.731, 0.8359], ["Mg", 0.4172, 0.1431, 0.7874], ["O", 0.999, 0.5123, 0.9605], ["Zn", 0.0498, 0.2243, 0.7357], ["Zn", 0.0063, 0.0563, 0.8914], ["N", 0.8219, 0.6539, 0.6121], ["O", 0.232, 0.1271, 0.6641], ["Mg", 0.1583, 0.0603, 0.8409], ["Mg", 0.8273, 0.0346, 0.7979], ["Mg", 0.1823, 0.938, 0.674], ["O", 0.5138, 0.0126, 0.9625], ["Mg", 0.6803, 0.1759, 0.9446], ["Zn", 0.8156, 0.9726, 0.629], ["Mg", 0.4851, 0.2086, 0.8464], ["O", 0.7726, 0.4881, 0.6637], ["Mg", 0.8117, 0.4918, 0.9446], ["O", 0.2057, 0.9974, 0.777], ["O", 0.1592, 0.827, 0.9615], ["O", 0.8344, 0.1793, 0.9646], ["Mg", 0.179, 0.1766, 0.6273], ["N", 0.1607, 0.2198, 0.867], ["O", 0.6765, 0.0156, 0.9168], ["N", 0.4869, 0.8541, 0.8603], ["O", 0.0027, 0.0157, 0.9624], ["O", 0.4074, 0.5539, 0.8218], ["N", 0.9988, 0.8855, 0.9076], ["O", 0.4225, 0.2304, 0.7512], ["O", 0.8849, 0.5685, 0.8782], ["O", 0.6859, 0.8441, 0.9608], ["O", 0.523, 0.697, 0.9099], ["O", 0.8836, 0.6965, 0.7775], ["Mg", 0.9228, 0.6405, 0.8419], ["N", 0.6644, 0.1763, 0.7087], ["Mg", 0.1831, 0.6701, 0.9439], ["O", 0.5097, 0.3735, 0.8711], ["O", 0.6866, 0.3154, 0.6078], ["Zn", 0.1, 0.1878, 0.6807], ["Mg", 0.8864, 0.5135, 0.7844], ["Zn", 0.6227, 0.0467, 0.8406], ["O", 0.3675, 0.529, 0.7206], ["Mg", 0.6537, 0.1403, 0.6321], ["O", 0.5339, 0.1996, 0.6525], ["Zn", 0.0391, 0.3498, 0.6319], ["Mg", 0.8383, 0.7041, 0.8926], ["Zn", 0.8207, 0.9961, 0.7391], ["O", 0.1606, 0.3442, 0.9637], ["Zn", 0.6558, 0.6457, 0.6275], ["Mg", 0.0013, 0.8489, 0.9482], ["Mg", 0.6558, 0.6618, 0.945], ["O", 0.0158, 0.5047, 0.6124], ["O", 0.171, 0.5428, 0.906], ["Zn", 0.1664, 0.928, 0.8908], ["N", 0.312, 0.039, 0.8672], ["O", 0.7028, 0.8067, 0.7437], ["Mg", 0.8403, 0.028, 0.9445], ["O", 0.3351, 0.1616, 0.6085]]}, "definitions": "The barrier for holes is the channel's valence edge less the insulator's, and that for electrons is the insulator's conduction edge less the channel's. By our own rule, the glass's valence edge passes over one filled level for every 20 anions, which in oxides usually puts it 0.2 to 0.7 eV under the highest, and with nitrogen can put it further. Its conduction edge passes over up to as many empty levels that are spread over fewer than ten atoms.", "notes_on_the_results": {"known_limit": "Against 12 measured cases on GaN and SiC, ten of this method's conduction edges were within about 0.8 eV, as often high as low. MgO's was about 3 eV too low, and that of an oxide of Al and Ti 1.5 eV too high. So a change in the barrier for electrons between insulators was no better than predicting none. "}, "run_times": ["r²SCAN and HSE06 on the channel's crystal (4 atoms): 11 s on 16 vCPUs (Intel Xeon).", "melt, quench and vibrations of the glass with PET-MAD, 6 runs (143 atoms): 3,394 to 4,141 s each on 4 vCPUs (AMD EPYC).", "r²SCAN relaxation of the glass in the DFT code, 6 runs (143 atoms): 198 to 308 s each on 16 vCPUs (AMD EPYC, Intel Xeon).", "levels of the glass in the DFT code, once with HSE06 and twice with dielectric-dependent PBE0, 6 runs (143 atoms): 400 to 1,102 s each on 16 vCPUs (AMD EPYC, Intel Xeon).", "melt and quench of the insulator on the channel with PET-MAD, 10 runs (327 atoms): 713 to 2,535 s each on 16 vCPUs (AMD EPYC, Intel Xeon).", "r²SCAN relaxation of the stack in the DFT code, 10 runs (417 atoms): 331 to 1,284 s each on 16 vCPUs (AMD EPYC, Intel Xeon)."]}